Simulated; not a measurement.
{"material": "amorphous Al₀.₆Hf₀.₄O₁.₄₆N₀.₁₆ on 4H-SiC", "family": "amorphous insulators on GaN and silicon carbide", "design": {"channel": "4H-SiC", "host": "Al", "guest": "Hf", "share": 0.4, "nitrogen": 0.1}, "what": "one cell of amorphous Al₀.₆Hf₀.₄O₁.₄₆N₀.₁₆", "formula": "Al27Hf18N7O66", "method": "Quenched from the melt with the learned potential PET-MAD, which also gave the vibrations, and relaxed with its cell in r²SCAN (our DFT code). The gap with vibrations is from one snapshot, so its difference from the gap at rest is noisy. A gap is at Γ. It passes over one filled level for every 20 anions, and up to as many empty ones that are spread over fewer than ten atoms. The optical permittivity is from r²SCAN in VASP.", "check_against_measurements": {"summary": "Barriers for holes were compared with 18 photoemission values from three groups, mostly of simple oxides on GaN. A change of insulator within one group's values was 0.63 eV off, against 1.03 eV for predicting no change, but among the metal oxides alone it was hardly better than predicting no change. Barriers for electrons failed the same check (1.6 eV off, no better than no change), and oxynitrides, the interface's own dipole and the other properties are unchecked.", "properties": {"barrier for holes": {"bar": "missed, with an error in a change of 0.63 eV, where 0.5 was allowed and predicting no change gives 1.03", "least_change_taken_as_resolved": "0.65 eV"}}, "failed": {"barrier for electrons": "an error in a change of 1.63 eV, against a bar of 0.50 and 1.60 for predicting no change"}}, "known_limit": "Against 12 measured cases on GaN and SiC, ten of this method's conduction edges were within about 0.8 eV, as often high as low. MgO's was about 3 eV too low, and that of an oxide of Al and Ti 1.5 eV too high. So a change in the barrier for electrons between insulators was no better than predicting none.", "caveats": ["By our own rule, a cell is partly crystallised if its cations' strongest Bragg peak is over half a perfect crystal's. Glassy ones have 0.15 to 0.4 of it, and some lie between.", "The hybrid's gaps of these glasses can miss those of real films by about 2 eV either way. Silica's is 9.9 eV against a measured 8.9 (Afanas'ev and Stesmans, 2000), and MgO's barriers on GaN are 2.3 eV for holes and 0.1 for electrons, against a measured 1.2 and 2.8 (Supardan and colleagues, 2019)."], "quench_ps": 13.8, "partly_crystallised": false, "density_g_cm3": 6.194, "optical_permittivity_zz": 3.671, "gap_ev": {"r2scan": 4.423, "hse06": 5.15, "dielectric_dependent_pbe0": 6.11, "dielectric_dependent_pbe0_with_vibrations": 6.183}, "cations": {"Al": {"anions_around": 4.593, "median_bond_angstrom": 1.842}, "Hf": {"anions_around": 6.722, "median_bond_angstrom": 2.146}}, "largest_force_left_ev_angstrom": 0.038, "structure_from_learned_potential": {"lattice_angstrom": [[11.104, 0.0, 0.0], [0.0, 11.104, 0.0], [0.0, 0.0, 11.104]], "sites_fractional": [["O", 0.5738, 0.3631, 0.2598], ["Al", 0.9948, 0.829, 0.6173], ["O", 0.731, 0.3638, 0.8474], ["O", 0.9361, 0.1592, 0.7553], ["Al", 0.5473, 0.8623, 0.6313], ["O", 0.0068, 0.4046, 0.5029], ["Al", 0.4674, 0.5398, 0.8017], ["O", 0.4258, 0.6484, 0.6841], ["O", 0.0402, 0.1903, 0.5051], ["Al", 0.7591, 0.748, 0.8145], ["O", 0.7461, 0.07, 0.8487], ["O", 0.0862, 0.88, 0.3997], ["N", 0.7758, 0.3009, 0.0846], ["O", 0.9754, 0.7498, 0.2201], ["O", 0.2046, 0.0354, 0.7677], ["O", 0.6637, 0.7452, 0.6672], ["O", 0.4831, 0.6489, 0.2756], ["O", 0.1277, 0.7491, 0.9765], ["Al", 0.0444, 0.4251, 0.8518], ["Al", 0.2016, 0.6355, 0.8849], ["O", 0.4663, 0.9113, 0.7607], ["O", 0.6028, 0.504, 0.6913], ["O", 0.8505, 0.6066, 0.6304], ["O", 0.2062, 0.6703, 0.1946], ["O", 0.9778, 0.2954, 0.9297], ["Al", 0.5868, 0.3843, 0.5766], ["Hf", 0.1605, 0.278, 0.3877], ["O", 0.5333, 0.2387, 0.5511], ["Al", 0.6066, 0.9804, 0.8207], ["Al", 0.2011, 0.0122, 0.6075], ["O", 0.7508, 0.9293, 0.1127], ["Hf", 0.4784, 0.6194, 0.0843], ["O", 0.6807, 0.9435, 0.3946], ["Al", 0.7789, 0.7224, 0.5469], ["Hf", 0.9879, 0.031, 0.4221], ["O", 0.9061, 0.5034, 0.0332], ["O", 0.1002, 0.7191, 0.5828], ["Al", 0.6012, 0.9075, 0.0502], ["O", 0.9762, 0.6069, 0.4264], ["Hf", 0.9173, 0.2742, 0.6052], ["O", 0.2902, 0.6739, 0.455], ["O", 0.8675, 0.8498, 0.5255], ["O", 0.1174, 0.1123, 0.3178], ["Hf", 0.387, 0.1032, 0.0065], ["O", 0.351, 0.2577, 0.3338], ["Hf", 0.6174, 0.5334, 0.3297], ["O", 0.2388, 0.7519, 0.7826], ["Al", 0.7705, 0.4829, 0.7244], ["N", 0.3742, 0.4045, 0.8033], ["Al", 0.3069, 0.8992, 0.7879], ["Al", 0.1588, 0.0817, 0.1729], ["O", 0.8328, 0.1126, 0.5397], ["O", 0.2541, 0.2082, 0.937], ["O", 0.0646, 0.1602, 0.0727], ["N", 0.4957, 0.495, 0.4786], ["Hf", 0.0927, 0.1387, 0.879], ["Al", 0.0038, 0.8303, 0.8926], ["O", 0.501, 0.778, 0.5065], ["O", 0.663, 0.8442, 0.8991], ["O", 0.5444, 0.034, 0.9573], ["O", 0.5569, 0.5351, 0.9389], ["O", 0.2194, 0.4694, 0.3645], ["Al", 0.7154, 0.0088, 0.2544], ["Hf", 0.2776, 0.8519, 0.11], ["O", 0.2995, 0.3358, 0.5401], ["N", 0.905, 0.8324, 0.7603], ["O", 0.4738, 0.7977, 0.0692], ["Hf", 0.0162, 0.3418, 0.1143], ["O", 0.9284, 0.4211, 0.7291], ["O", 0.7102, 0.1637, 0.3161], ["Al", 0.4258, 0.329, 0.2152], ["Al", 0.2705, 0.7121, 0.6251], ["Al", 0.4125, 0.7458, 0.3799], ["N", 0.6526, 0.9909, 0.6524], ["O", 0.4724, 0.0672, 0.4175], ["O", 0.0404, 0.98, 0.6054], ["O", 0.1176, 0.9278, 0.1484], ["O", 0.3055, 0.9357, 0.9494], ["O", 0.8878, 0.0041, 0.2726], ["Al", 0.2621, 0.3814, 0.6893], ["Hf", 0.6468, 0.0872, 0.4857], ["O", 0.0779, 0.5747, 0.7971], ["Al", 0.9435, 0.4598, 0.3543], ["Hf", 0.7292, 0.4834, 0.9988], ["O", 0.0043, 0.9813, 0.942], ["O", 0.6834, 0.639, 0.4586], ["O", 0.7493, 0.3602, 0.5932], ["Hf", 0.3104, 0.3861, 0.9719], ["O", 0.134, 0.3194, 0.7603], ["N", 0.1418, 0.4757, 0.0001], ["O", 0.9819, 0.3103, 0.2939], ["O", 0.1872, 0.3286, 0.1869], ["O", 0.2248, 0.5287, 0.6175], ["O", 0.3677, 0.4733, 0.1495], ["O", 0.7845, 0.437, 0.3234], ["Al", 0.431, 0.003, 0.2796], ["Al", 0.7252, 0.3026, 0.2429], ["Al", 0.5508, 0.628, 0.5777], ["Hf", 0.9325, 0.9022, 0.1262], ["O", 0.0378, 0.5123, 0.2229], ["O", 0.9053, 0.7632, 0.001], ["O", 0.2595, 0.1198, 0.5149], ["O", 0.7705, 0.594, 0.8513], ["N", 0.3197, 0.0456, 0.161], ["O", 0.6512, 0.5709, 0.1418], ["O", 0.5609, 0.9962, 0.1893], ["Al", 0.3921, 0.1985, 0.4799], ["Al", 0.2102, 0.4951, 0.2059], ["O", 0.3568, 0.8602, 0.2889], ["O", 0.4341, 0.2703, 0.0673], ["Al", 0.3227, 0.4968, 0.4828], ["Hf", 0.1062, 0.7139, 0.3615], ["Hf", 0.0242, 0.5509, 0.6125], ["Hf", 0.8064, 0.2259, 0.9222], ["Hf", 0.8366, 0.0074, 0.6973], ["Hf", 0.0196, 0.634, 0.0831], ["O", 0.3471, 0.6007, 0.9441], ["O", 0.2865, 0.8792, 0.6149]]}, "structure_after_r2scan": {"lattice_angstrom": [[10.941, 0.022, -0.078], [0.022, 11.234, -0.003], [-0.078, -0.003, 11.114]], "sites_fractional": [["O", 0.578, 0.3679, 0.2614], ["Al", 0.9958, 0.8268, 0.623], ["O", 0.7337, 0.367, 0.8481], ["O", 0.934, 0.1736, 0.7523], ["Al", 0.5511, 0.8635, 0.631], ["O", 0.0103, 0.4019, 0.5036], ["Al", 0.4676, 0.5411, 0.8018], ["O", 0.4233, 0.6482, 0.6838], ["O", 0.0379, 0.1883, 0.5039], ["Al", 0.7589, 0.7471, 0.8139], ["O", 0.753, 0.0698, 0.858], ["O", 0.0735, 0.8776, 0.3809], ["N", 0.7833, 0.3053, 0.0874], ["O", 0.9633, 0.7191, 0.2337], ["O", 0.2266, 0.0532, 0.7555], ["O", 0.6636, 0.7439, 0.6681], ["O", 0.4826, 0.6493, 0.2746], ["O", 0.1322, 0.7511, 0.9751], ["Al", 0.0498, 0.4306, 0.8544], ["Al", 0.2081, 0.6503, 0.8756], ["O", 0.4706, 0.9101, 0.7604], ["O", 0.604, 0.5063, 0.6913], ["O", 0.853, 0.6059, 0.6312], ["O", 0.2024, 0.6694, 0.1939], ["O", 0.9788, 0.305, 0.9262], ["Al", 0.5857, 0.3851, 0.5776], ["Hf", 0.1598, 0.269, 0.3827], ["O", 0.5367, 0.2382, 0.5525], ["Al", 0.6119, 0.9789, 0.823], ["Al", 0.2062, 0.0177, 0.6013], ["O", 0.7317, 0.9083, 0.1341], ["Hf", 0.4759, 0.6193, 0.085], ["O", 0.6692, 0.9459, 0.3935], ["Al", 0.7805, 0.7215, 0.5501], ["Hf", 0.9811, 0.0309, 0.4253], ["O", 0.9092, 0.5095, 0.0261], ["O", 0.1043, 0.7217, 0.5803], ["Al", 0.5931, 0.901, 0.0484], ["O", 0.9859, 0.5997, 0.4297], ["Hf", 0.9148, 0.2775, 0.6014], ["O", 0.2909, 0.6732, 0.4547], ["O", 0.8716, 0.8436, 0.5227], ["O", 0.102, 0.1084, 0.3101], ["Hf", 0.393, 0.1001, 0.0252], ["O", 0.3573, 0.2538, 0.332], ["Hf", 0.6202, 0.535, 0.3302], ["O", 0.2404, 0.7663, 0.7771], ["Al", 0.774, 0.4858, 0.7257], ["N", 0.3802, 0.4036, 0.8032], ["Al", 0.3108, 0.9115, 0.787], ["Al", 0.1347, 0.0725, 0.1645], ["O", 0.8335, 0.1096, 0.5444], ["O", 0.2649, 0.2053, 0.9425], ["O", 0.0553, 0.159, 0.0593], ["N", 0.4964, 0.4952, 0.4788], ["Hf", 0.1027, 0.1513, 0.8665], ["Al", 0.0029, 0.8436, 0.9019], ["O", 0.5004, 0.7765, 0.5084], ["O", 0.6649, 0.8424, 0.9024], ["O", 0.5442, 0.0293, 0.9565], ["O", 0.5565, 0.5355, 0.9404], ["O", 0.2232, 0.4637, 0.3611], ["Al", 0.698, 0.0154, 0.2558], ["Hf", 0.2682, 0.853, 0.1066], ["O", 0.3041, 0.331, 0.5409], ["N", 0.904, 0.8274, 0.7641], ["O", 0.4652, 0.7974, 0.0708], ["Hf", 0.0141, 0.3398, 0.1122], ["O", 0.9342, 0.4245, 0.7276], ["O", 0.7027, 0.1674, 0.319], ["Al", 0.4299, 0.3299, 0.2177], ["Al", 0.2769, 0.7241, 0.6216], ["Al", 0.4137, 0.7451, 0.3787], ["N", 0.6609, 0.9889, 0.6582], ["O", 0.4675, 0.0632, 0.4249], ["O", 0.0442, 0.9765, 0.6061], ["O", 0.0879, 0.9227, 0.1294], ["O", 0.3028, 0.9408, 0.9504], ["O", 0.8725, 0.0106, 0.2789], ["Al", 0.2667, 0.3797, 0.6882], ["Hf", 0.6472, 0.085, 0.4927], ["O", 0.0879, 0.5758, 0.7976], ["Al", 0.9495, 0.4578, 0.3539], ["Hf", 0.7303, 0.4844, 0.9994], ["O", 0.018, 0.9959, 0.8835], ["O", 0.6843, 0.6399, 0.4599], ["O", 0.7487, 0.3636, 0.593], ["Hf", 0.3164, 0.3808, 0.9705], ["O", 0.1406, 0.321, 0.7649], ["N", 0.1452, 0.4679, 0.0067], ["O", 0.9792, 0.309, 0.2942], ["O", 0.1867, 0.3199, 0.1889], ["O", 0.225, 0.5214, 0.6134], ["O", 0.3691, 0.4704, 0.1477], ["O", 0.7881, 0.4397, 0.3253], ["Al", 0.4157, 0.0044, 0.2862], ["Al", 0.7305, 0.3045, 0.2472], ["Al", 0.5514, 0.628, 0.5791], ["Hf", 0.9133, 0.8727, 0.1703], ["O", 0.0392, 0.505, 0.2196], ["O", 0.9113, 0.7758, 0.0132], ["O", 0.2537, 0.1212, 0.4989], ["O", 0.7706, 0.5957, 0.8521], ["N", 0.2984, 0.0366, 0.1648], ["O", 0.6524, 0.5724, 0.1422], ["O", 0.5402, 0.0139, 0.183], ["Al", 0.3936, 0.1988, 0.4797], ["Al", 0.2095, 0.4856, 0.2023], ["O", 0.3524, 0.8576, 0.2897], ["O", 0.4423, 0.2682, 0.0729], ["Al", 0.3232, 0.4919, 0.482], ["Hf", 0.1105, 0.7105, 0.3669], ["Hf", 0.0299, 0.5488, 0.6114], ["Hf", 0.811, 0.2303, 0.923], ["Hf", 0.8502, 0.0114, 0.7116], ["Hf", 0.0255, 0.6313, 0.0822], ["O", 0.3478, 0.6035, 0.9394], ["O", 0.2916, 0.8859, 0.6061]]}, "run_times": ["r²SCAN and HSE06 on the channel's crystal in our DFT code (8 atoms): 8 s on 16 vCPUs (Intel Xeon).", "melt, quench and vibrations of the glass with PET-MAD, 6 runs (118 atoms): 2,426 to 2,753 s each on 4 vCPUs (AMD EPYC).", "r²SCAN relaxation of the glass in our DFT code, 6 runs (118 atoms): 127 to 663 s each on 16 vCPUs (AMD EPYC, Intel Xeon).", "levels of the glass in our DFT code, once with HSE06 and twice with dielectric-dependent PBE0, 6 runs (118 atoms): 351 to 636 s each on 16 vCPUs (AMD EPYC, Intel Xeon).", "melt and quench of the insulator on the channel with PET-MAD, 10 runs (284 atoms): 878 to 2,027 s each on 16 vCPUs (AMD EPYC, Intel Xeon).", "r²SCAN relaxation of the stack in our DFT code, 10 runs (380 atoms): 196 to 618 s each on 16 vCPUs (AMD EPYC, Intel Xeon)."]}